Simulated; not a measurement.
{"formula": "Zn(N3)2", "space_group": "C2", "property": "Seebeck coefficient against doping and temperature", "of": {"carriers": "holes"}, "method": {"name": "Boltzmann equation at a constant relaxation time, on r²SCAN's bands with spin–orbit coupling", "program": "The DFT code and BoltzTraP2 26.3.1", "known_error": "In our only tests with gaps over 1 eV in r²SCAN, on three oxides and TiCoSb, whose gaps reach 2.2 eV, it fell short of all 14 measured coefficients, typically by a third."}, "notes": ["BoltzTraP2 interpolated the bands from 172 k-points that symmetry leaves distinct, and misses further points near the edges by about 1 meV.", "Each mass is that of one parabolic band with as many holes and the same conductivity or Seebeck coefficient.", "The values without an axis are for grains of all orientations side by side. In so low a symmetry the axes are the conductivity's principal ones, which are found anew at each doping and temperature.", "While one sign of carrier conducts, the coefficient depends on how the relaxation time changes with energy, and not on its length. The second set of values has scattering in proportion to the density of states, which in doped crystals missed measurements by more, nearly always falling short, and sometimes had the wrong sign.", "Doping only moves the Fermi level in the static crystal's bands, which is crude at 10²¹ per cm³. Phonon drag and polarons are left out, and whether the crystal can be so doped or so heated isn't calculated.", "The remaining notes are on the crystal's structure and ground state.", "r²SCAN makes azides too stable beside N₂. So an azide can seem stable though the real one would release energy by giving off N₂.", "The gap in r²SCAN is typically 20 to 30% too narrow, by our tests."], "structure": {"cell": {"a": 10.97, "b": 5.635, "c": 7.185, "beta": 117.37}, "sites": [["Zn", "4c", 0.1412, 0, 0.931], ["N", "2a", 0, 0.4399, 0], ["N", "2a", 0, 0.641, 0], ["N", "2a", 0, 0.8579, 0], ["N", "2b", 0, 0.1806, 0.5], ["N", "4c", 0.0848, 0.1899, 0.6738], ["N", "4c", 0.1555, 0.6727, 0.4965], ["N", "4c", 0.1875, 0.6871, 0.6706], ["N", "4c", 0.2191, 0.7072, 0.856]], "relaxed_in": "r²SCAN", "starting_structure": "a calculated one from the Materials Cloud three-dimensional crystals database, as copied in the data set Massive Atomic Diversity"}, "values": {"net_doping_per_cm3": [1e+18, 1e+19, 1e+20, 1e+21], "seebeck_coefficient_microvolt_per_K": {"300 K": [595, 398, 211, 90], "600 K": [724, 526, 332, 162], "900 K": [796, 598, 401, 214]}, "seebeck_coefficient_with_scattering_by_density_of_states_microvolt_per_K": {"300 K": [527, 330, 145, -4], "600 K": [634, 436, 241, 62], "900 K": [706, 508, 310, 120]}, "seebeck_coefficient_by_axis_microvolt_per_K": {"best conducting": {"300 K": [597, 400, 213, 88], "600 K": [723, 525, 330, 159], "900 K": [793, 595, 398, 210]}, "second": {"300 K": [595, 398, 211, 85], "600 K": [721, 523, 329, 159], "900 K": [794, 595, 398, 212]}, "third": {"300 K": [590, 393, 208, 107], "600 K": [736, 539, 345, 180], "900 K": [813, 615, 418, 230]}}, "conductivity_over_relaxation_time_1e18_per_ohm_m_s": {"300 K": [0.013, 0.13, 1.3, 9.0], "600 K": [0.008, 0.08, 0.77, 6.0], "900 K": [0.0049, 0.049, 0.48, 4.1]}, "conductivity_over_relaxation_time_by_axis_1e18_per_ohm_m_s": {"best conducting": {"300 K": [0.018, 0.18, 1.8, 13], "600 K": [0.011, 0.11, 1.1, 8.3], "900 K": [0.0067, 0.067, 0.66, 5.7]}, "second": {"300 K": [0.017, 0.16, 1.6, 11], "600 K": [0.0098, 0.098, 0.94, 7.3], "900 K": [0.0059, 0.059, 0.58, 5.0]}, "third": {"300 K": [0.0051, 0.051, 0.48, 3.4], "600 K": [0.0032, 0.031, 0.31, 2.5], "900 K": [0.0021, 0.021, 0.2, 1.8]}}, "fermi_level_below_the_valence_band_top_eV": {"300 K": [-0.11, -0.05, 0.01, 0.12], "600 K": [-0.31, -0.19, -0.07, 0.07], "900 K": [-0.54, -0.36, -0.18, 0.0]}, "conductivity_mass_in_electron_masses": {"300 K": [2.1, 2.1, 2.2, 3.1], "600 K": [3.5, 3.5, 3.6, 4.7], "900 K": [5.8, 5.8, 5.9, 6.8]}, "seebeck_mass_in_electron_masses": {"300 K": [2.2, 2.2, 2.3, 3.2], "600 K": [3.0, 3.0, 3.0, 3.4], "900 K": [3.5, 3.5, 3.5, 3.6]}, "highest_power_factor_over_relaxation_time_1e10_W_per_m_K2_s": {"300 K": 7.2, "600 K": 16, "900 K": 19}, "doping_at_that_power_factor_per_cm3": {"300 K": 1e+21, "600 K": 1e+21, "900 K": 1e+21}, "seebeck_coefficient_at_that_power_factor_microvolt_per_K": {"300 K": 90, "600 K": 162, "900 K": 214}, "with_a_coefficient_of_at_least_100_microvolt_per_K": {"highest_power_factor_over_relaxation_time_1e10_W_per_m_K2_s": {"300 K": 7.1}, "doping_at_that_power_factor_per_cm3": {"300 K": 7e+20}, "seebeck_coefficient_at_that_power_factor_microvolt_per_K": {"300 K": 100}}, "gap_of_these_bands_eV": 3.97}, "ground_state": {"method": "r²SCAN", "program": "dft", "energy_above_hull_meV_per_atom": 415, "magnetic_order": "none"}, "notes_on_the_results": {"notes": ["The bands have a gap of 3.97 eV, against a gap of 3.97 eV without spin–orbit coupling.", "Within 0.3 eV of their top, the valence bands have maxima at the zone-boundary point k = (1, 0, 0) (one valley), at a point near k = (0.06, 0.42, −0.45) (2 valleys, in one spin–orbit branch, 0.15 eV lower), at a point near k = (0, 0.42, 0.5) (2 valleys, in one spin–orbit branch, 0.16 eV lower), at the zone-boundary point k = (0.5, 0.5, −0.5) (2 valleys, 0.22 eV lower) and further off at other points. Here k is in the reciprocal axes of the conventional cell. Valleys with a barrier of under 15 meV between them count as one. Where the coupling parts the spins, a valley that is named for a point may lie beside it.", "The highest power factor is sought among the dopings of 10¹⁷ to 10²¹ per cm³ that give the coefficient the carriers' own sign, and leave the Fermi level within 0.5 eV of the gap. At 300, 600 and 900 K it is still rising at one of those limits. At 300 K its coefficient is under 100 μV/K in size, so the carriers' own conduction of heat would leave a poor thermoelectric."]}, "run_times": {"this_property": ["r²SCAN+SOC single point with band energies, 3 runs (14 atoms, 48 k-points): from 10 s (bands at 13 k-points) to 35 s (bands at 132 k-points) on 16 vCPUs (AMD EPYC), summing to 64 s.", "BoltzTraP2, band interpolation and Boltzmann transport (14 atoms, 22 bands, 172 irreducible k-points): 11 s on 4 vCPUs (AMD EPYC).", "BoltzTraP2, band interpolation and search for valleys (14 atoms, 22 bands, 172 irreducible k-points): 5 s on 4 vCPUs (AMD EPYC).", "Together these used 18 vCPU-minutes."]}}